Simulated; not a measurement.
{"formula": "Mg2Pd2Au7", "space_group": "Immm", "property": "electric field gradients and quadrupole couplings", "method": {"name": "r²SCAN", "program": "our DFT code", "known_error": "These runs use's own PAW data, which differ from the ground state's."}, "notes": ["The gradients are for atoms at rest. Vzz is the tensor's principal value of largest size. A coupling is the size of eQVzz/h, for the isotope's tabulated quadrupole moment Q (Stone, IAEA, INDC(NDS)-0833, 2021). A site's number counts its element's sites in the structure's order.", "Spin–orbit coupling is left out, which can move the gradients at and beside Au. In our tests it moved some heavy elements' by next to nothing, and Bi's in Bi₂Se₃ by over half."], "caution": "Some of these results are doubtful; see the notes after them.", "values": {"sites": {"Mg": {"Vzz_1e21_V_per_m2": 0.72, "asymmetry": 0.34, "isotope": "25Mg", "quadrupole_coupling_size_MHz": 3.47, "highest_NQR_line_MHz": 1.02}, "Pd": {"Vzz_1e21_V_per_m2": 3.85, "asymmetry": 0.57, "isotope": "105Pd", "quadrupole_coupling_size_MHz": 61.4, "highest_NQR_line_MHz": 17.4}, "Au1": {"Vzz_1e21_V_per_m2": -17.9, "asymmetry": 0.95, "Vzz_axis": "along b", "isotope": "197Au", "quadrupole_coupling_size_MHz": 236, "highest_NQR_line_MHz": 135}, "Au2": {"Vzz_1e21_V_per_m2": -15.8, "asymmetry": 0.07, "Vzz_axis": "along b", "isotope": "197Au", "quadrupole_coupling_size_MHz": 209, "highest_NQR_line_MHz": 104}, "Au3": {"Vzz_1e21_V_per_m2": 14.5, "asymmetry": 0.2, "Vzz_axis": "at 87° to its shortest bond (to Pd)", "isotope": "197Au", "quadrupole_coupling_size_MHz": 192, "highest_NQR_line_MHz": 96.5}}}, "structure": {"cell": {"a": 4.012, "b": 8.306, "c": 11.677}, "sites": [["Mg", "4i", 0, 0, 0.1722], ["Pd", "4g", 0, 0.2366, 0], ["Au", "2b", 0, 0.5, 0.5], ["Au", "4j", 0.5, 0, 0.3532], ["Au", "8l", 0, 0.2475, 0.3358]], "relaxed_in": "r²SCAN", "starting_structure": "a calculated one from the Alexandria database"}, "ground_state": {"method": "r²SCAN", "program": "our DFT code", "energy_above_hull_meV_per_atom": 76, "magnetic_order": "none"}, "notes_on_the_results": {"notes": ["By Löwdin's projections in our DFT code, Au1's d orbitals hold 9.79 electrons, and dxy + dx²−y² − (dxz + dyz)/2 − dz² is +0.03, with z along the axis of Vzz; Au2's d orbitals hold 9.80 electrons, and dxy + dx²−y² − (dxz + dyz)/2 − dz² is +0.02, with z along the axis of Vzz; Au3's d orbitals hold 9.78 electrons, and dxy + dx²−y² − (dxz + dyz)/2 − dz² is −0.01, with z along the axis of Vzz. These counts move charge from anions to cations, so they compare only between sites with like neighbours, and to about 0.03 electron. A positive imbalance makes Vzz more positive, but uneven p orbitals, which aren't counted, often outweigh it.", "The gradient at Pd is what is left of large parts that cancel. In our repeats of gradients over 0.3 × 10²¹ V/m² that passed our other checks, our DFT code's and VASP's sizes differed by over a quarter at 3 of 36 sites of Pd.", "The gradient at Au1, Au2 and Au3 is less sure than the known error says. Those of linear gold(I) were 11 to 38% too small, and those of square-planar gold(III) up to 1.9 mm/s off, most of all where the measured one is near zero.", "At Mg and Pd, a coarser mesh of k-points may change the gradient by up to a quarter, or by 0.04 × 10²¹ V/m² where it is small.", "Where the asymmetry is near 1, Vzz's sign and axis say little."]}, "run_times": {"this_property": ["Our DFT code, r²SCAN single point with electric field gradients (11 atoms, 1,080 k-points): 53 s on 4 vCPUs (Intel Xeon).", "Our DFT code, r²SCAN single point with electric field gradients on a coarser k-mesh as a check (11 atoms, 432 k-points): 23 s on 4 vCPUs (Intel Xeon).", "Our DFT code, r²SCAN single point (11 atoms, 432 k-points): 60 s on 4 vCPUs (Intel Xeon).", "Together these used 9.1 vCPU-minutes."]}}